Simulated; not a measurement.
{"formula": "CaAsO3", "space_group": "P-1", "property": "electric field gradients and quadrupole couplings", "method": {"name": "r²SCAN", "program": "dft", "known_error": "In our tests on 74 crystals, 83 quadrupole couplings of various elements lay typically 10% from the measured ones, and within 25% four times in five, though small ones can be far off."}, "notes": ["The gradients are for atoms at rest. Vzz is the tensor's principal value of largest size. A coupling is the size of eQVzz/h, for the isotope's tabulated quadrupole moment Q (Stone, IAEA, INDC(NDS)-0833, 2021). A site's number counts its element's sites in the structure's order.", "The remaining notes are on the crystal's structure and ground state.", "The gap in r²SCAN is typically 20 to 30% too narrow, by our tests."], "caution": "Some of these results are doubtful; see the notes after them.", "structure": {"cell": {"a": 6.812, "b": 6.866, "c": 6.742, "alpha": 94.02, "beta": 109.9, "gamma": 99.83}, "sites": [["Ca", "2i", 0.2476, 0.3464, 0.3092], ["Ca", "2i", 0.2501, 0.8794, 0.5956], ["As", "2i", 0.2764, 0.3659, 0.7922], ["As", "2i", 0.2823, 0.8298, 0.1296], ["O", "2i", 0.1176, 0.8189, 0.8787], ["O", "2i", 0.1187, 0.201, 0.5649], ["O", "2i", 0.1945, 0.6601, 0.2623], ["O", "2i", 0.3489, 0.0471, 0.2938], ["O", "2i", 0.3962, 0.5377, 0.6701], ["O", "2i", 0.4698, 0.1887, 0.8778]], "relaxed_in": "r²SCAN", "starting_structure": "a guess, made by putting other elements into another crystal's structure, and relaxing or resizing it with learned potentials"}, "values": {"sites": {"Ca1": {"Vzz_1e21_V_per_m2": -3.93, "asymmetry": 0.91, "isotope": "43Ca", "quadrupole_coupling_size_MHz": 3.88, "highest_NQR_line_MHz": 0.757}, "Ca2": {"Vzz_1e21_V_per_m2": 2.04, "asymmetry": 0.98, "isotope": "43Ca", "quadrupole_coupling_size_MHz": 2.01, "highest_NQR_line_MHz": 0.388}, "As1": {"Vzz_1e21_V_per_m2": -32.1, "asymmetry": 0.82, "Vzz_axis": "at 50° to its shortest bond (to O)", "isotope": "75As", "quadrupole_coupling_size_MHz": 242, "highest_NQR_line_MHz": 134}, "As2": {"Vzz_1e21_V_per_m2": 8.48, "asymmetry": 0.57, "Vzz_axis": "at 76° to its shortest bond (to O)", "isotope": "75As", "quadrupole_coupling_size_MHz": 63.7, "highest_NQR_line_MHz": 33.6}, "O1": {"Vzz_1e21_V_per_m2": 13.1, "asymmetry": 0.05, "isotope": "17O", "quadrupole_coupling_size_MHz": 8.11, "highest_NQR_line_MHz": 2.43}, "O2": {"Vzz_1e21_V_per_m2": 8.9, "asymmetry": 0.29, "isotope": "17O", "quadrupole_coupling_size_MHz": 5.51, "highest_NQR_line_MHz": 1.63}, "O3": {"Vzz_1e21_V_per_m2": 12.5, "asymmetry": 0.09, "isotope": "17O", "quadrupole_coupling_size_MHz": 7.74, "highest_NQR_line_MHz": 2.32}, "O4": {"Vzz_1e21_V_per_m2": 12.3, "asymmetry": 0.02, "isotope": "17O", "quadrupole_coupling_size_MHz": 7.59, "highest_NQR_line_MHz": 2.28}, "O5": {"Vzz_1e21_V_per_m2": 9.06, "asymmetry": 0.47, "isotope": "17O", "quadrupole_coupling_size_MHz": 5.61, "highest_NQR_line_MHz": 1.62}, "O6": {"Vzz_1e21_V_per_m2": 13.3, "asymmetry": 0.5, "isotope": "17O", "quadrupole_coupling_size_MHz": 8.24, "highest_NQR_line_MHz": 2.37}}}, "ground_state": {"method": "r²SCAN", "program": "dft", "energy_above_hull_meV_per_atom": 0, "magnetic_order": "none"}, "notes_on_the_results": {"notes": ["By Löwdin's projections, As1's p orbital along the axis of Vzz holds 1.01 electrons, and the two across it 0.60 each on average; As2's p orbital along the axis of Vzz holds 0.67 electrons, and the two across it 0.67 each on average. These counts move charge from anions to cations, so they compare only between sites with like neighbours, and to about 0.03 electron. In our tests such counts followed large changes of a gradient, but not always those of about 10%.", "Where the asymmetry is near 1, Vzz's sign and axis say little."]}, "run_times": {"this_property": ["r²SCAN single point with electric field gradients (20 atoms, 150 k-points): 17 s on 16 vCPUs (AMD EPYC).", "r²SCAN single point (20 atoms, 150 k-points): 16 s on 16 vCPUs (AMD EPYC).", "Together these used 8.8 vCPU-minutes."]}}